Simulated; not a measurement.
{"formula": "FeIr6Zn", "space_group": "P4/mmm", "property": "Mössbauer parameters", "of": {"nucleus": "193Ir"}, "method": {"name": "r²SCAN", "program": "dft", "known_error": "These runs use the DFT code's usual PAW data, as the ground state did."}, "notes": ["The hyperfine field rests on the calculated magnetic order, leaves out its orbital and dipolar parts, which can be as large, and isn't given as a value. It has hardly been tested at this nucleus, and may be several times off.", "Spin–orbit coupling is left out, which can move the gradients at and beside Ir. In our tests it moved some heavy elements' by next to nothing, and Bi's in Bi₂Se₃ by over half.", "The gradients are those of the magnetic state, whose order, uneven filling of the orbitals or slight distortion can give a site a gradient or an asymmetry that the structure's symmetry forbids.", "A range runs over a site's atoms, which the magnetic state makes differ.", "The remaining notes are on the crystal's structure and ground state.", "r²SCAN puts the magnetic metals Cr, Fe and Co too low in energy beside many of their compounds, so one that has been made can seem unstable, most of all where that element is among its competing phases.", "r²SCAN can give a metal moments that are too large, or that the real one lacks, and can choose the wrong order."], "caution": "Some of these results are doubtful; see the notes after them.", "values": {"sites": {"Ir1": {"isomer_shift_mm_per_s": 0.45, "quadrupole_splitting_mm_per_s": -0.73, "Vzz_1e21_V_per_m2": -4.76, "asymmetry": 0.06, "Vzz_axis": "along c", "contact_hyperfine_field_T": null}, "Ir2": {"isomer_shift_mm_per_s": -0.05, "quadrupole_splitting_mm_per_s": -1.64, "Vzz_1e21_V_per_m2": -10.6, "asymmetry": 0.07, "Vzz_axis": "along c", "contact_hyperfine_field_T": null}, "Ir3": {"isomer_shift_mm_per_s": {"from": 0.19, "to": 0.21}, "quadrupole_splitting_mm_per_s": {"from": -1.32, "to": -1.15}, "Vzz_1e21_V_per_m2": {"from": -8.53, "to": -7.42}, "asymmetry": {"from": 0.09, "to": 0.13}, "Vzz_axis": "at right angles to c", "contact_hyperfine_field_T": null}}, "mean_isomer_shift_mm_per_s": 0.2}, "structure": {"cell": {"a": 3.821, "c": 7.631}, "sites": [["Fe", "1a", 0, 0, 0], ["Ir", "1c", 0.5, 0.5, 0], ["Ir", "1d", 0.5, 0.5, 0.5], ["Ir", "4i", 0, 0.5, 0.2458], ["Zn", "1b", 0, 0, 0.5]], "relaxed_in": "r²SCAN", "starting_structure": "a calculated one from the Alexandria database"}, "ground_state": {"method": "r²SCAN", "program": "dft", "energy_above_hull_meV_per_atom": 99, "magnetic_order": "antiferromagnetic"}, "notes_on_the_results": {"notes": ["The parameters are for atoms at rest. Velocities are for the γ ray of 73 keV. The splitting has the sign of eQVzz, for the ground level's tabulated quadrupole moment Q of +751 mb (Stone, IAEA, INDC(NDS)-0833, 2021). A site's number counts its element's sites in the structure's order.", "At Ir1, a coarser mesh of k-points changes the quadrupole splitting by 0.08 mm/s.", "At Ir1 the calculation gives a contact hyperfine field of zero.", "At Ir2, a coarser mesh of k-points changes the quadrupole splitting by 0.09 mm/s.", "At Ir2 the calculation gives a contact hyperfine field of zero.", "At Ir3 the calculation gives a contact hyperfine field of size 0.0 to 22.9 T.", "By Löwdin's projections in the DFT code, Ir1's d orbitals hold 7.96 electrons, and dxy + dx²−y² − (dxz + dyz)/2 − dz² is +0.12, with z along the axis of Vzz; Ir2's d orbitals hold 8.07 electrons, and dxy + dx²−y² − (dxz + dyz)/2 − dz² is +0.13, with z along the axis of Vzz; Ir3's d orbitals hold 8.01 electrons, and dxy + dx²−y² − (dxz + dyz)/2 − dz² is +0.12, with z along the axis of Vzz. These counts move charge from anions to cations, so they compare only between sites with like neighbours, and to about 0.03 electron. A positive imbalance makes Vzz more positive, but uneven p orbitals, which aren't counted, often outweigh it.", "The isomer shift is against Ir metal, from the density at the nucleus by a straight line that is fitted to the measured shifts of 7 sites. So few sites make the known error itself unsure, and five of them are complex ions, which we calculated in salts of our own choice."]}, "run_times": {"this_property": ["r²SCAN single point with electric field gradients (16 atoms, 792 k-points, spin-polarised): 94 s on 16 vCPUs (Intel Xeon).", "r²SCAN single point with electric field gradients on a coarser k-mesh as a check (16 atoms, 400 k-points, spin-polarised): 54 s on 16 vCPUs (Intel Xeon).", "r²SCAN single point (16 atoms, 400 k-points, spin-polarised): 24 s on 16 vCPUs (AMD EPYC).", "Together these used 46 vCPU-minutes."]}}